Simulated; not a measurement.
{"formula": "Mo9Se11", "space_group": "P6_3/m", "property": "a calculation that gave no result", "of": {"calculation": "the vibrations' shifts with pressure"}, "method": {"name": "the vibrations' shifts with pressure, for the crystal as relaxed in r²SCAN", "program": "dft"}, "structure": {"cell": {"a": 9.559, "c": 12.192}, "sites": [["Mo", "6h", 0.1789, 0.5007, 0.25], ["Mo", "12i", 0.1646, 0.6467, 0.0615], ["Se", "4f", "1/3", "2/3", 0.6031], ["Se", "6h", 0.0099, 0.6414, 0.25], ["Se", "12i", 0.0389, 0.3368, 0.0783]], "relaxed_in": "r²SCAN", "starting_structure": "a measured one from the Crystallography Open Database"}, "ground_state": {"method": "r²SCAN", "program": "dft", "energy_above_hull_meV_per_atom": 52, "magnetic_order": "none"}, "notes_on_the_results": {"notes": ["It was stopped before it finished."]}, "run_times": {"this_calculation": ["r²SCAN relaxation in a fixed cell, 5 runs (40 atoms, 108 k-points): from 67 s (1 step) to 3.1 min (6 steps) on 16 vCPUs (Intel Xeon), summing to 11 min.", "r²SCAN DFPT Γ-point phonons with their ground state, unfinished (40 atoms, 108 k-points): 5.0 h on 32 vCPUs (Intel Xeon).", "Together these used 163 vCPU-hours."]}}